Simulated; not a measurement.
{"formula": "KCoS2", "space_group": "P-3m1", "property": "refractive index and optical absorption", "method": {"name": "r²SCAN by independent particles, moved to HSE06's gap, without excitons, local fields, phonons or spin–orbit coupling", "program": "dft"}, "notes": ["The onsets share the error of HSE06's gap. In our tests on eight compounds of Cr, Fe, Co or Ni without moments, HSE06's gap was always wider than the measured one, by 0.5 to 2.3 eV, about as much as it lay above plain r²SCAN's.", "Coordinates of k are in the reciprocal axes of the conventional cell.", "The remaining notes are on the crystal's structure and ground state.", "The gap in r²SCAN is typically 20 to 30% too narrow, by our tests."], "caution": "Some of these results are doubtful; see the notes after them.", "structure": {"cell": {"a": 3.482, "c": 7.016}, "sites": [["K", "1a", 0, 0, 0], ["Co", "1b", 0, 0, 0.5], ["S", "2d", "1/3", "2/3", 0.3381]], "relaxed_in": "r²SCAN", "starting_structure": "a calculated one from the Alexandria database"}, "values": {"refractive_index_at_long_wavelengths": 2.71, "electronic_permittivity": 7.33, "refractive_index_at_589_nm": 3.04, "refractive_index_at_589_nm_by_polarisation": {"across c": 3.25, "along c": 2.54}, "birefringence_at_long_wavelengths": 0.486, "birefringence_at_589_nm": 0.709, "abbe_number": null, "onset_of_direct_absorption_at_1_per_μm_eV": 2.79, "onset_above_band_gap_eV": 0.62, "onset_of_direct_absorption_at_10_per_μm_eV": 2.94, "direct_absorption_at_589_nm_per_μm": 0, "efficiency_of_an_ideal_solar_cell_0.5_μm_thick_by_direct_absorption_percent": 5.3}, "ground_state": {"method": "r²SCAN", "program": "dft", "energy_above_hull_meV_per_atom": 49, "magnetic_order": "none"}, "notes_on_the_results": {"notes": ["The shift to HSE06's gap, of 1.29 eV, is probably set by d or f levels. It would then be false for the other transitions, and this spectrum far from the real one.", "Every transition is moved up by 1.29 eV, which makes the least direct gap 2.77 eV, as in HSE06. The band gap in HSE06 is 2.17 eV, and without phonons nothing is absorbed between the two.", "The transition across r²SCAN's least direct gap, at a point near k = (0.23, 0, 0.35), is weak: its Kane energy 2|p|²/m is 0.15 eV, as a mean over polarisations (0.04 across c and 0.37 along c). The first transition at that point whose mean Kane energy is 1 eV or more lies 0.54 eV higher.", "The polarisations' onsets lie close together: their spread, from where one reaches 1 per μm to where all do, is 0.08 eV.", "Up to 10 eV, the mean ε₂, smoothed by 0.1 eV, has peaks of 13 at 3.8 eV, 8.0 at 5.3 eV and 6.4 at 7.5 eV.", "The mean index rises by 0.3957 from 656 to 486 nm, for an Abbe number of 5.2, which doesn't count, since with phonons the crystal would absorb some of that light across its indirect gap.", "Sunlight (AM1.5G) offers 11.2 mA/cm² above the band gap of 2.17 eV, of which a film 500 nm thick on a mirror, with no reflection at its front, absorbs 3.1 by direct transitions. With only the radiative loss of a perfect absorber with that gap, a film's efficiency would be 5.3%. With so indirect a gap a real film also absorbs with a phonon's help, as silicon does, and could be far more efficient.", "If this gap lies between the filled and the empty d levels of Co, HSE06 may overstate it, since in pyrite it sets such levels over 1 eV farther apart than GW does (Zhang and Jiang, 2021, Front. Chem. 9, 747972). The onsets would then be too high, and the index too low.", "The remaining notes are on the crystal's structure and ground state.", "Another structure of this formula, one built by analogy in space group C2/c, lies 17 meV per atom below the crystal."], "on_the_method": {"known_error": "In our test on pyrite, in which so large a shift was set by d levels, this method put the edge of absorption over 1 eV too high."}}, "run_times": {"this_property": ["HSE06 single point with band energies (4 atoms, 243 k-points, bands at 7 k-points): 14 s on 16 vCPUs (Intel Xeon).", "r²SCAN single point with independent-particle optics (4 atoms, 243 k-points, 40 bands, k·p interpolation between the k-points): 13 s on 4 vCPUs (Intel Xeon).", "r²SCAN single point with independent-particle optics (4 atoms, 243 k-points, 1 k-point for the optics, 12 empty bands): 5 s on 4 vCPUs (Intel Xeon).", "Together these used 4.9 vCPU-minutes."]}}